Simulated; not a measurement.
{"series": "Nb adatoms on Mo(110), with a pseudomorphic cap beneath them", "what_changes": "the cap", "about": "These values are gathered from the members' own records, and the series may have further members that aren't given here. A pair of members is compared in the methods that have both. The methods disagree on it if two put it in opposite orders, each by more than any stated margin, and it's otherwise too close to tell if one is within that margin. Signs are counted likewise. A percentage is null where the mean size is within the margin. Agreement between methods doesn't show that they're right.", "quantities": [{"quantity": "barrier for hopping, in the easiest direction, in eV", "methods_and_checks": [{"for": ["none"], "about": "Plane-wave PAW in the DFT code. Sites and paths were searched on a learned potential that was corrected to each member's first method, and were converged in every semilocal one, while any hybrid's values are single points. A barrier for hopping is the highest saddle on the lowest route that was found from the adatom's lowest site to a copy of it, less that site's energy. On flat faces, mostly of metals, r²SCAN+rVV10's barriers have a median error of 26% against 87 measurements, which misses our mark of 20%."}, {"for": ["1 Nb layer", "2 Nb layers"], "about": "Plane-wave PAW in the DFT code. Sites and paths were searched on a learned potential that was corrected to each member's first method, and were converged in every semilocal one, while any hybrid's values are single points. A barrier for hopping is the highest saddle on the lowest route that was found from the adatom's lowest site to a copy of it, less that site's energy. On flat faces, mostly of metals, r²SCAN+rVV10's barriers have a median error of 26% against 87 measurements, which misses our mark of 20%. No strained, capped, alloyed or partly covered metal was among them."}], "members": [{"member": "none", "r²SCAN+rVV10": 0.453, "PBEsol": 0.454, "RPBE": 0.433}, {"member": "1 Nb layer", "r²SCAN+rVV10": 0.257, "PBEsol": 0.243, "RPBE": 0.26}, {"member": "2 Nb layers", "note": "Its own record lists a doubt.", "r²SCAN+rVV10": 0.173, "PBEsol": 0.189, "RPBE": 0.191}], "agreement": {"margin": 0.02, "all methods": {"on_each_member's_sign": {"agree": 3, "disagree": 0}, "on_each_pair's_order": {"agree": 3, "disagree": 0}}, "PBEsol against r²SCAN+rVV10": {"on_each_member's_sign": {"agree": 3, "disagree": 0}, "on_each_pair's_order": {"agree": 3, "disagree": 0}, "mean_difference": 0.001, "mean_absolute_difference_as_percent_of_the_mean_size": 3.5, "mean_absolute_difference_in_changes_between_members_as_percent_of_their_mean_size": 10.7}, "RPBE against r²SCAN+rVV10": {"on_each_member's_sign": {"agree": 3, "disagree": 0}, "on_each_pair's_order": {"agree": 3, "disagree": 0}, "mean_difference": 0.000333, "mean_absolute_difference_as_percent_of_the_mean_size": 4.6, "mean_absolute_difference_in_changes_between_members_as_percent_of_their_mean_size": 13.6}}}, {"quantity": "adsorption energy, in eV", "methods_and_checks": ["Plane-wave PAW in the DFT code. Sites and paths were searched on a learned potential that was corrected to each member's first method, and were converged in every semilocal one, while any hybrid's values are single points. An adsorption energy is from the clean slab and the free atom, and is negative where the atom binds. Against 26 measured adsorption energies of metal atoms, nearly all on metals, r²SCAN+rVV10's median error is 26% (0.53 eV; always guessing the measured median gives 15%), and it binds too strongly in 21. That misses our mark of 10%."], "members": [{"member": "none", "r²SCAN+rVV10": -5.981, "PBEsol": -6.808, "RPBE": -5.667}, {"member": "1 Nb layer", "r²SCAN+rVV10": -5.061, "PBEsol": -5.684, "RPBE": -4.733}, {"member": "2 Nb layers", "note": "Its own record lists a doubt.", "r²SCAN+rVV10": -4.93, "PBEsol": -5.683, "RPBE": -4.638}], "agreement": {"margin": 0.02, "all methods": {"on_each_member's_sign": {"agree": 3, "disagree": 0}, "on_each_pair's_order": {"agree": 2, "disagree": 0, "too_close_to_tell": 1}}, "PBEsol against r²SCAN+rVV10": {"on_each_member's_sign": {"agree": 3, "disagree": 0}, "on_each_pair's_order": {"agree": 2, "disagree": 0, "too_close_to_tell": 1}, "mean_difference": -0.734, "mean_absolute_difference_as_percent_of_the_mean_size": 13.8, "mean_absolute_difference_in_changes_between_members_as_percent_of_their_mean_size": 19.4}, "RPBE against r²SCAN+rVV10": {"on_each_member's_sign": {"agree": 3, "disagree": 0}, "on_each_pair's_order": {"agree": 3, "disagree": 0}, "mean_difference": 0.311, "mean_absolute_difference_as_percent_of_the_mean_size": 5.8, "mean_absolute_difference_in_changes_between_members_as_percent_of_their_mean_size": 3.4}}}]}